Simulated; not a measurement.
{"film": "amorphous Ga–Zn oxide (Ga:Zn = 5:1)", "defect": "one F in place of an O", "series": "F atoms in place of O in amorphous Ga–Zn oxide (Ga:Zn = 5:1), from site to site", "method": "Plane-wave PAW DFT in our DFT code, at the one k-point (¼, ¼, ¼) and at the film's own fixed lattice. r²SCAN found the structures, with the middle of a smooth cutoff at 330 eV in the searches and then at 540 eV. HSE06, DD-PBE0 and HISS are single points at those structures, at 510 eV. DD-PBE0 has 1/ε∞ = 0.309 of exact exchange, by the film's calculated ε∞, and HISS is a double range-separated hybrid. An even number of electrons was relaxed without spin, and then tested for a lower magnetic state in r²SCAN, but not in the hybrids. \"HSE06, relaxed\" is no single point, but has each structure converged again in HSE06. At each charge DFT relaxed starting structures about the site. Where a first round of those gave a form of the wanted sort, with an even number of electrons, a learned potential proposed more. The lowest form of that sort was taken, which needn't be the lowest in the cell. Where hops were searched, it then settled, step by step, into any lower minimum that it reaches with its charge kept, either over less than 0.2 eV or, if that minimum is no hop away, by a way no higher than its lowest hop. The film wasn't annealed about it. At +1 it's the ion F⁻ at the chosen O's site, or within 2.5 Å of it. At −1, r²SCAN searched for a form that traps two further electrons on metals, of which one lies within 4.2 Å of that site or of the ion. Where there is none, or the level (+1/−1) lies over the conduction edge, it's a shallow donor as far as this search shows, and any such trap is at most metastable. Its starts had the ion at or beside its site, so that form and level are for an ion that has had no time to diffuse away. Parting into a neutral vacancy and a distant ion is often lower, and is estimated apart, where both were calculated. That adds the vacancy's formation energy to that of the added ion that is its cell's lowest in r²SCAN, with no interaction or barrier. Charge 0 wasn't searched, since all three traps of one electron that we tested gave it to the band in a larger cell. A formation energy has the Fermi level at the same method's conduction edge, counts F from ½F₂ and O from ½O₂ at rest, and has Kumagai and Oba's correction for a charge's images. A level (q/q′) is the Fermi level at which those charges' lowest forms tie. Unless they say otherwise, levels are counted from the same method's conduction edge in the perfect cell, with its atoms at rest, so a positive one is in the band. The valence edge is that cell's highest filled level, and a level under it means that the holes would rather be in the band. Two charges' forms may lie at different places, and what is calculated from both then includes the energy of that move. The edges are from a 2×2×2 mesh through Γ. Electrons that spread over more than a quarter of the atoms are the band's, and give no value. Atoms' charges and spins, lengths and harmonic wavenumbers are r²SCAN's, the last with all but the defect's own atoms held. A free energy adds the ideal gases, those atoms' modes and an O₂'s spin states, less the chosen O's three modes for each O of the film that those atoms include or replace, and no other change in the film's vibrations or edges. To see whether the glass itself had relaxed, each of r²SCAN's forms was undone and relaxed, which can miss a gain. A form one hop away wasn't, and may include one. It's the end of a hop that was recorded, and others may end lower. In, Ga and Zn count as bonded to O, F or N within 2.65, 2.35 and 2.5 Å, and to Cl within 0.35 more. Two anions are bonded within 2.1 Å, or 2.3 with Cl. A metal's count of O leaves out an added O₂. Its bond to O is broken or made if it passes that length by 0.15 Å on both sides. Coordinates are in Å from the middle of the defect's anions, or from the O that has most of a lone hole, as are a form's distances to the chosen site and to other forms. The film's change leaves out any atom that is added or taken out, with its bonds.", "film's_making": "The film is modelled by 8 cubic, periodic and stoichiometric cells of 174 atoms, with no surface and no hydrogen of their own. A learned potential cooled each from a melt, at 10 K/ps from 1,900 to 700 K, at no pressure. r²SCAN relaxed the cells to zero pressure, though a cube keeps a shear stress of about 1 GPa, and aged them: it put a vacancy (neutral, and +2) or a proton at each O, or a hydride beside each metal atom, relaxed, undid that and relaxed again, and kept any form that was over 0.04 eV lower with no O–O or metal–metal bond. A wider search can still find lower ones. A sputtered or ALD film isn't made so, and its structure may differ.", "known_errors": "At 30 sites of ten such defects in three compositions, r²SCAN's search was repeated with up to twice the starts and other random shakes. Of their 55 forms, 51 kept their energy within 0.05 eV. The other four differed by 0.3 to 0.5 eV (20 to 35% of r²SCAN's mean gap), two each way, so a search can miss a lower form. The two that fell were among the five traps beside F or Cl, so the level (+1/−1) may well be too high, there by 0.15 eV. In cells four times as large, relaxed again in r²SCAN at the lower cutoff and with no new search, 55 formation energies moved by 0.13 eV, and 39 levels by 0.12 (root mean squares; both about 9% of that gap). Those of charged added O, of two holes and of two trapped electrons moved by up to 0.5. At the same structures, 16 r²SCAN levels differed in VASP by 0.04 eV, and 47 formation energies by 0.08 (root mean squares; 3 and 6% of that gap). From each method's conduction edge, 27 two-electron levels of added O, and of N, F or Cl in an O's place, lay on average 0.60 eV higher in r²SCAN than in the RPA with G₀W₀'s edge, and 0.42 higher in HSE06 (20 and 14% of G₀W₀'s gap). DD-PBE0's and HISS's differed from the RPA's by 2 and 4% of it (root mean squares).", "lab_check": "No energy or level of this defect in an amorphous film was compared with a measurement, so those and their trends with composition are unchecked. In crystals, the enthalpies of making ZnF₂ and GaF₃ from their metals' oxides and F₂, with O₂ given off, were compared with measured ones, at 298 K and with r²SCAN's harmonic modes. HSE06's were 2.5% off (0.05 eV for each F; a root mean square), within our bar of 0.2 eV, r²SCAN's and DD-PBE0's 3%, and HISS's 6%. In crystalline In₂O₃ and ZnO, r²SCAN's search found no form that traps further electrons. That agrees with measured films of In₂O₃ and (Mg,Zn)O, in which F is a shallow donor, though most of their F gives no carrier. HSE06's gap of amorphous InGaZnO₄ is 21% under measured ones, and DD-PBE0's and HISS's are 8 to 9% over.", "cell": {"atoms": "Ga60 Zn12 O102", "side_Å": 12.78, "film's_density_g/cm³": 5.2}, "site": "cell 6, site 141 (Ga2Zn), an O that was chosen at random, apart from its cell's others", "that_O_in_the_perfect_film": {"its_metals_(and_how_many_O_each_has)": "Ga at 1.81 Å (4 O), Ga at 1.84 Å (4 O), Zn at 2.08 Å (5 O)", "Bader_charge_e": -1.32, "electron's_potential_energy_over_the_mean_at_O_eV": 0.04, "atoms_within_3.5_Å_of_it_xyz": "O 0.00 0.00 0.00; Ga -1.37 1.14 -0.35; Ga -0.47 -1.40 1.09; Zn 2.00 0.55 -0.17; O 2.27 -1.37 -0.63; O 0.19 -0.91 2.70; Ga 0.90 -2.27 -1.49; O 1.45 2.18 -1.18; O -0.03 -2.88 0.03; O -2.87 0.31 0.35; O -1.48 1.37 -2.16; O -0.52 -1.60 -2.51; Ga -0.41 0.14 -3.10; O -1.69 2.57 0.72; O -2.22 -1.91 1.39; O 1.39 0.34 -3.09; O 2.75 1.09 1.70"}, "cell's_gap_eV": {"r²SCAN": 2.15, "HSE06": 3.37, "DD-PBE0": 4.68, "HISS": 4.33, "HSE06, relaxed": 3.42}, "calculated_static_permittivity_in_the_correction": 11.0, "charges": [{"charge": "+1", "starting_structures": "26", "it_is": "a fluoride ion", "its_anions": [{"atom": "F", "its_metals_(and_how_many_O_each_has)": "Ga at 1.91 Å (3 O), Ga at 1.96 Å (3 O)", "Bader_charge_e": -0.8}], "from_the_chosen_site_Å": 0.28, "film's_change": {"furthest_move": "Ga by 0.28 Å"}, "atoms_within_3.5_Å_xyz": "F 0.00 0.00 0.00; Ga -1.37 1.25 -0.45; Ga -0.23 -1.53 1.19; Zn 2.45 0.71 -0.19; O 2.37 -1.21 -0.50; O -2.69 0.36 0.39; O 0.52 -0.74 2.60; O 0.16 -2.84 -0.03; Ga 1.15 -2.19 -1.51; O -0.27 -1.48 -2.48; O -1.23 1.44 -2.23; O 1.70 2.22 -1.15; O -1.36 2.64 0.66; O -2.00 -1.86 1.42; Ga -0.13 0.22 -3.17; Ga -3.10 -1.39 -0.20", "its_own_atoms'_wavenumbers_cm⁻¹": [456, 309, 188], "formation_energy_eV": {"r²SCAN": 0.03, "HSE06": 0.33, "DD-PBE0": 0.87, "HISS": 0.77, "HSE06, relaxed": 0.36}, "of_which_the_images'_correction_in_r²SCAN_eV": 0.14, "to_add_for_a_free_energy_eV": {"against": "1 bar of F₂ and 0.2 bar of O₂", "100 °C": -0.06, "250 °C": -0.09, "400 °C": -0.11}}, {"charge": "−1", "starting_structures": "49, of which 28 shared their charge with a band, or had no bond to hold it", "it_is": "a fluoride ion, with two electrons trapped near it", "its_anions": [{"atom": "F", "its_metals_(and_how_many_O_each_has)": "Ga at 1.98 Å (4 O), Zn at 2.04 Å (4 O), Ga at 2.14 Å (3 O)", "Bader_charge_e": -0.8}], "trapped_electrons": {"of_the_highest_filled_level": "Ga with 3 O has 22% (and gains 0.68 e), Ga with 3 O has 17% (and gains 0.48 e)", "closest_of_those_metals": "Ga–Ga at 2.42 Å, against 3.05 in the perfect film"}, "from_the_chosen_site_Å": 1.68, "film's_change": {"furthest_move": "O by 1.10 Å", "move_over_0.5_Å": "1 O and 1 Zn", "bonds_broken": "1 Ga–O and 1 Zn–O", "bonds_made": "1 Ga–O and 1 Zn–O"}, "atoms_within_3.5_Å_xyz": "F 0.00 0.00 0.00; Ga 0.89 1.77 0.07; Zn 1.52 -1.01 -0.91; Ga -2.01 -0.72 -0.16; O 1.83 0.95 -1.38; O 0.29 1.92 1.85; O -2.46 0.83 0.80; O 2.28 -0.28 1.78; O -2.11 -0.25 -1.99; O -0.55 2.82 -0.53; Ga -1.24 -2.75 0.90; O 0.77 -1.07 -2.93; Ga 1.44 0.90 2.82; O 1.40 -2.91 -0.61; Ga -2.37 2.42 -0.10; Ga -1.04 -1.39 -3.02", "its_own_atoms'_wavenumbers_cm⁻¹": [390, 330, 176], "trapped_electrons'_Kohn–Sham_level_from_the_conduction_edge_eV": {"r²SCAN": -1.2, "HSE06": -1.99, "DD-PBE0": -3.17, "HISS": -2.69, "HSE06, relaxed": -2.01}, "formation_energy_eV": {"r²SCAN": 0.7, "HSE06": 0.51, "DD-PBE0": -0.01, "HISS": 0.28, "HSE06, relaxed": 0.48}, "of_which_the_images'_correction_in_r²SCAN_eV": 0.12, "to_add_for_a_free_energy_eV": {"against": "1 bar of F₂ and 0.2 bar of O₂", "100 °C": -0.07}}], "between_the_charges'_forms_in_r²SCAN_Å": {"+1 and −1": 1.9}, "levels_from_the_conduction_edge_eV": {"(+1/−1)": {"r²SCAN": 0.34, "HSE06": 0.09, "DD-PBE0": -0.44, "HISS": -0.24, "HSE06, relaxed": 0.06}}, "stablest_of_these_charges_at_the_conduction_edge,_before_any_hop": {"r²SCAN": "+1", "HSE06": "+1", "DD-PBE0": "−1", "HISS": "−1", "HSE06, relaxed": "+1"}, "those_methods_agree_on_it": false, "formation_energy_of_this_site's_bare_vacancy,_before_any_settling_elsewhere,_by_charge_eV": {"+2": {"r²SCAN": 4.64, "HSE06": 4.92, "DD-PBE0": 6.0, "HISS": 5.78, "HSE06, relaxed": 4.96}, "0": {"r²SCAN": 3.7, "HSE06": 3.55, "DD-PBE0": 3.68, "HISS": 3.99, "HSE06, relaxed": 3.55}}, "energy_of_filling_it_from_½F₂,_with_electrons_at_the_conduction_edge_eV": {"from charge 0 to +1": {"r²SCAN": -3.68, "HSE06": -3.22, "DD-PBE0": -2.81, "HISS": -3.22, "HSE06, relaxed": -3.19}, "from charge +2 to +1": {"r²SCAN": -4.61, "HSE06": -4.58, "DD-PBE0": -5.13, "HISS": -5.01, "HSE06, relaxed": -4.61}}, "if_it_parts_into_that_vacancy_and_a_distant_ion": {"added_ions_compared_in_this_cell": 2, "formation_energy_of_the_lowest_at_−1_eV": {"r²SCAN": -3.82, "HSE06": -3.86, "DD-PBE0": -4.5, "HISS": -4.49, "HSE06, relaxed": -3.88}, "its_sum_with_the_neutral_vacancy's_eV": {"r²SCAN": -0.12, "HSE06": -0.31, "DD-PBE0": -0.82, "HISS": -0.5, "HSE06, relaxed": -0.34}, "that_sum_over_the_searched_form_at_−1_eV": {"r²SCAN": -0.82, "HSE06": -0.82, "DD-PBE0": -0.81, "HISS": -0.78, "HSE06, relaxed": -0.82}, "level_(+1/−1)_with_that_sum,_from_the_conduction_edge_eV": {"r²SCAN": -0.07, "HSE06": -0.32, "DD-PBE0": -0.84, "HISS": -0.64, "HSE06, relaxed": -0.35}}, "notes": ["In r²SCAN, HSE06 and relaxed HSE06 it's a shallow donor here, unless the ion can leave its site behind, and this form at −1 is at most metastable."], "note_on_the_runs": "A run of rough relaxations has up to four, with the time of all and the steps of the longest.", "run_times": ["rough r²SCAN relaxations of a search, in our DFT code, 32 runs (174 atoms): 102 to 1,511 s each on 4 vCPUs (AMD EPYC, Intel Xeon).", "relaxations with a learned potential, and not DFT (174 atoms): 9 s on one shared H100.", "r²SCAN relaxation and single point, in our DFT code, 3 runs (174 atoms): 545 to 670 s each on 8 vCPUs (Intel Xeon).", "single points in HSE06, DD-PBE0, HISS, with the search for lower states, in our DFT code, 3 runs (174 atoms): 41 to 50 s each on one H100.", "HSE06 relaxation and single point, in our DFT code, 3 runs (174 atoms): 21 to 23 s each on one H100.", "r²SCAN force constants by finite differences, in our DFT code, 3 runs (174 atoms): 159 to 286 s each on 8 vCPUs (AMD EPYC).", "the molecule F₂ in each method, with its modes, in our DFT code (2 atoms): 155 s on 8 vCPUs (AMD EPYC).", "the molecule O₂ in each method, in our DFT code (2 atoms): 44 s on one H200.", "single points in r²SCAN, HSE06, DD-PBE0, HISS, with the search for lower states, in our DFT code (174 atoms): 133 s on one H100.", "single points in HSE06, with the search for lower states, in our DFT code (174 atoms): 40 s on one H100."]}